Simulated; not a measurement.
{"title": "S in place of Si, by its depth in Si(001)-2×1, calculated in a cell of four dimers", "sort": "surface segregation", "process": "epitaxy on Si from the vapour, or its doping, pretreatment or contamination", "equation": "S (deep) + Si (shallow) → S (shallow) + Si (deep)", "surface": "Si(001)-2×1, calculated in a cell of four dimers: rows of dimers, four to a cell. It is clean.", "series": [{"series": "surface segregation, as the dopant changes (crystal: Si; face: (001)-2×1 in a cell of four dimers; cover: none)", "what_changes": "the dopant", "here": "S"}, {"series": "surface segregation, as the face changes (dopant: S; crystal: Si; cover: none)", "what_changes": "the face", "here": "(001)-2×1 in a cell of four dimers"}], "method": {"slab": "The slab has 14 atomic layers, and was built at the bulk's r²SCAN+rVV10 lattice constants. Its lowest two layers are held, as is the underside's ending of H. The top's reconstruction and cover were chosen, and weren't tested against others. The dopant was relaxed from the lattice's sites, and from those with four neighbours in the lattice also with one bond stretched. No other form, such as an interstitial, was searched for. For this record DFT relaxed all but the 32 held atoms of the slab's 128 (Si₁₁₁H₁₆S), in a periodic cell of 10.87 by 10.87 Å at 90° (1.18 nm²) that is 32.5 Å high.", "dft": "Plane-wave PAW DFT in our DFT code, with a cutoff of 510 eV (around which the plane waves fade out), a 2×2 mesh of k-points shifted from Γ by 0.5 and 0.5 of a step, Gaussian smearing of 0.02 eV and a dipole correction. Structures were converged on r²SCAN+rVV10's own forces, to 0.03 eV/Å unless a doubt says otherwise, by our optimiser, in which a learned potential only chooses the next point. Each energy is then a single point with a search for lower electronic states, magnetic ones included. The values in HSE06-D3(BJ), rev-vdW-DF2 and RPBE are such single points on r²SCAN+rVV10's structures, and not those methods' own minima or saddles. RPBE has no dispersion term, so can put a state that dispersion binds, as it does a large adsorbed molecule, far too high. The values on a finer k-mesh are single points on the same structures.", "search": "Each slab was relaxed by DFT from the built lattice, with no search for rebuilt forms, so a lower form may exist."}, "known_errors": ["This sort of step missed our check against measurements. Against 6 measured segregation enthalpies on Si(001) and Ge(001), r²SCAN+rVV10 was off by 0.29 eV on average (53% of their mean size), and too low in 4. On the same structures the error was 0.30 eV (53%) in HSE06-D3(BJ), 0.26 eV (47%) in rev-vdW-DF2, 0.28 eV (51%) in RPBE. Of 9 differences over 0.3 eV between those cases, r²SCAN+rVV10 had the right sign in 8, and was off by 0.39 eV (72%) on average. The references are all one laboratory's, from growth that may not have reached equilibrium, and no compound was checked.", "On our structures, mostly of non-metals, VASP's single points repeated 133 of r²SCAN+rVV10's barriers to 0.008 eV on average (1% of their mean size), and 159 reaction energies to 0.012 eV (1%). A finer k-mesh moved such values by under 0.01 eV on average (under 1%), and by 0.17 eV at most.", "Segregation energies can depend more on the k-mesh than that average, where the dopant gives a carrier. A dopant can also give its carrier to the surface's own states, and its energy then needn't have levelled off by the deep reference's layer.", "Energies are electronic ones, extrapolated to no smearing, with no zero-point, thermal or entropy terms and no spin–orbit coupling. They hold for this slab and coverage, and the slab's size wasn't varied for this case."], "doubts": ["Some of these results are doubtful; see the notes after them."], "values": [{"quantity": "segregation energy to the top atomic layer", "definition": "The neutral slab's energy with the S atom there, less that with it in the ninth atomic layer, so it's negative where the shallower site is favoured. There is one S atom to 118 Å² of the face, so neither state is the dilute bulk's.", "eV": {"r²SCAN+rVV10": -3.12, "HSE06-D3(BJ)": -3.33, "rev-vdW-DF2": -2.86, "RPBE": -2.94, "r²SCAN+rVV10 on a finer k-mesh": -3.16}, "agreement": "The slab's 3 methods with dispersion agree on the sign, and span 0.47 eV, or 15% of r²SCAN+rVV10's value. RPBE, without dispersion, has the same sign as r²SCAN+rVV10."}, {"quantity": "segregation energy to the second atomic layer", "definition": "As for the value before, at this site.", "eV": {"r²SCAN+rVV10": -1.23, "HSE06-D3(BJ)": -1.43, "rev-vdW-DF2": -1.02, "RPBE": -1.04, "r²SCAN+rVV10 on a finer k-mesh": -1.27}, "agreement": "The slab's 3 methods with dispersion agree on the sign, and span 0.41 eV, or 33% of r²SCAN+rVV10's value. RPBE, without dispersion, has the same sign as r²SCAN+rVV10."}, {"quantity": "segregation energy to the third atomic layer (between the dimer rows)", "definition": "As for the value before, at this site.", "eV": {"r²SCAN+rVV10": -0.2, "HSE06-D3(BJ)": -0.22, "rev-vdW-DF2": -0.24, "RPBE": -0.28, "r²SCAN+rVV10 on a finer k-mesh": -0.17}, "agreement": "The slab's 3 methods with dispersion agree on the sign, and span 0.04 eV, or 20% of r²SCAN+rVV10's value. RPBE, without dispersion, has the same sign as r²SCAN+rVV10."}, {"quantity": "segregation energy to the third atomic layer (under a dimer row)", "definition": "As for the value before, at this site.", "eV": {"r²SCAN+rVV10": -1.24, "HSE06-D3(BJ)": -1.34, "rev-vdW-DF2": -0.97, "RPBE": -0.99, "r²SCAN+rVV10 on a finer k-mesh": -1.28}, "agreement": "The slab's 3 methods with dispersion agree on the sign, and span 0.37 eV, or 30% of r²SCAN+rVV10's value. RPBE, without dispersion, has the same sign as r²SCAN+rVV10."}, {"quantity": "segregation energy to the fourth atomic layer (between the dimer rows)", "definition": "As for the value before, at this site.", "eV": {"r²SCAN+rVV10": -0.3, "HSE06-D3(BJ)": -0.38, "rev-vdW-DF2": -0.22, "RPBE": -0.3, "r²SCAN+rVV10 on a finer k-mesh": -0.29}, "agreement": "The slab's 3 methods with dispersion agree on the sign, and span 0.16 eV, or 53% of r²SCAN+rVV10's value. RPBE, without dispersion, has the same sign as r²SCAN+rVV10."}, {"quantity": "segregation energy to the fourth atomic layer (under a dimer row)", "definition": "As for the value before, at this site.", "eV": {"r²SCAN+rVV10": -1.88, "HSE06-D3(BJ)": -1.63, "rev-vdW-DF2": -1.5, "RPBE": -1.65, "r²SCAN+rVV10 on a finer k-mesh": -1.91}, "agreement": "The slab's 3 methods with dispersion agree on the sign, and span 0.38 eV, or 20% of r²SCAN+rVV10's value. RPBE, without dispersion, has the same sign as r²SCAN+rVV10."}, {"quantity": "segregation energy to the sixth atomic layer", "definition": "As for the value before, at this site.", "eV": {"r²SCAN+rVV10": -0.26, "HSE06-D3(BJ)": -0.34, "rev-vdW-DF2": -0.16, "RPBE": -0.21, "r²SCAN+rVV10 on a finer k-mesh": -0.23}, "agreement": "The slab's 3 methods with dispersion agree on the sign, and span 0.18 eV, or 69% of r²SCAN+rVV10's value. RPBE, without dispersion, has the same sign as r²SCAN+rVV10."}], "notes": ["HSE06-D3(BJ)'s values are less sure, since the program warned of the state “S in the top atomic layer”, the state “S in the second atomic layer”, the state “S in the third atomic layer (between the dimer rows)”, the state “S in the third atomic layer (under a dimer row)”, the state “S in the fourth atomic layer (between the dimer rows)”, the state “S in the fourth atomic layer (under a dimer row)”, the state “S in the sixth atomic layer” and the state “S in the ninth atomic layer” (dispersion reference change, gap may close).", "In HSE06-D3(BJ) the total moment of 3 of the states doesn't fit the number of electrons, since levels are partly filled over the k-points. A state with a gap may lie lower in that method.", "In r²SCAN+rVV10 on a finer k-mesh the atoms' moments differ much from r²SCAN+rVV10's in the state “S in the third atomic layer (between the dimer rows)”."], "states": {"about": "All of these are r²SCAN+rVV10's, unless a key names another method. An atom's number is its place in the cell, and a bonded neighbour is any atom within about 1.3 times the sum of the covalent radii, which at a saddle can be a mere contact. Bader's charges are left out where their basins were doubtful, and on a slab with covalent bonds between like atoms, where their signs can mislead. Löwdin's are on another scale, and are too positive by the electrons that their orbitals miss, as their mean shows. Atoms' moments are Hirshfeld's. A slab's gap and edges are those of the whole thin slab at its k-points, surface states and underside included, so they aren't the material's own. Those points omit Γ, so they can overstate even the slab's gap, and serve only to compare states. The dipole is the whole cell's, and is positive where its positive end is on top.", "each": [{"state": "S in the top atomic layer", "formula": "Si₁₁₁H₁₆S", "forms_relaxed_by_dft": 2, "bonded_neighbours_Å": {"S6": "Si12 2.30, Si13 2.30, Si8 2.43"}, "loewdin_charges_e": {"S6": -0.13, "mean of all atoms": 0.04}, "gap_eV": {"r²SCAN+rVV10": 0.64, "HSE06-D3(BJ)": 0.99}, "band_edges_from_the_vacuum_eV": {"r²SCAN+rVV10": {"highest_filled": -5.42, "lowest_empty": -4.78}, "HSE06-D3(BJ)": {"highest_filled": -5.6, "lowest_empty": -4.6}}, "dipole_e_Å": -0.21, "positions_Å": "S6 5.87 5.87 24.37; Si8 7.56 7.56 24.79; Si12 6.92 4.18 23.21; Si13 4.18 6.92 23.21"}, {"state": "S in the second atomic layer", "formula": "Si₁₁₁H₁₆S", "forms_relaxed_by_dft": 6, "bonded_neighbours_Å": {"S12": "Si22 2.28, Si20 2.37, Si6 2.46, Si4 2.47"}, "loewdin_charges_e": {"S12": 0.01, "mean of all atoms": 0.04}, "moments_muB": {"cell": 0.0, "Si8": 0.53, "Si5": -0.51}, "gap_eV": {"r²SCAN+rVV10": 0.48, "HSE06-D3(BJ)": 0.76}, "band_edges_from_the_vacuum_eV": {"r²SCAN+rVV10": {"highest_filled": -5.22, "lowest_empty": -4.74}, "HSE06-D3(BJ)": {"highest_filled": -5.34, "lowest_empty": -4.57}}, "dipole_e_Å": -0.27, "positions_Å": "Si4 8.45 3.20 24.71; Si6 5.84 5.72 24.72; S12 6.87 4.18 23.09; Si20 5.41 2.70 21.96; Si22 8.18 5.47 21.72"}, {"state": "S in the third atomic layer (between the dimer rows)", "formula": "Si₁₁₁H₁₆S", "forms_relaxed_by_dft": 3, "bonded_neighbours_Å": {"S20": "Si27 2.38, Si26 2.39, Si9 2.54, Si12 2.55"}, "loewdin_charges_e": {"S20": -0.04, "mean of all atoms": 0.04}, "gap_eV": {"r²SCAN+rVV10": 0.19, "HSE06-D3(BJ)": 0.25}, "band_edges_from_the_vacuum_eV": {"r²SCAN+rVV10": {"highest_filled": -4.86, "lowest_empty": -4.67}, "HSE06-D3(BJ)": {"highest_filled": -4.78, "lowest_empty": -4.53}}, "dipole_e_Å": -0.32, "positions_Å": "Si9 3.75 1.30 23.27; Si12 7.13 4.14 23.28; S20 5.43 2.72 22.00; Si26 6.81 1.34 20.63; Si27 4.06 4.10 20.63"}, {"state": "S in the third atomic layer (under a dimer row)", "formula": "Si₁₁₁H₁₆S", "forms_relaxed_by_dft": 3, "bonded_neighbours_Å": {"S22": "Si28 2.28, Si30 2.29, Si12 2.47, Si14 2.47"}, "loewdin_charges_e": {"S22": -0.02, "mean of all atoms": 0.04}, "moments_muB": {"cell": 0.0, "Si6": 0.48, "Si5": -0.48}, "gap_eV": {"r²SCAN+rVV10": 0.41, "HSE06-D3(BJ)": 0.66}, "band_edges_from_the_vacuum_eV": {"r²SCAN+rVV10": {"highest_filled": -5.18, "lowest_empty": -4.77}, "HSE06-D3(BJ)": {"highest_filled": -5.3, "lowest_empty": -4.64}}, "dipole_e_Å": -0.38, "positions_Å": "Si12 6.95 4.12 23.31; Si14 9.36 6.76 23.31; S22 8.15 5.44 21.60; Si28 9.52 4.06 20.39; Si30 6.79 6.81 20.39"}, {"state": "S in the fourth atomic layer (between the dimer rows)", "formula": "Si₁₁₁H₁₆S", "forms_relaxed_by_dft": 3, "bonded_neighbours_Å": {"S27": "Si38 2.32, Si35 2.33, Si21 2.36"}, "loewdin_charges_e": {"S27": -0.1, "mean of all atoms": 0.04}, "moments_muB": {"cell": 1.0, "Si20": 0.39}, "gap_eV": {"r²SCAN+rVV10": 0.0, "HSE06-D3(BJ)": 0.0}, "dipole_e_Å": -0.39, "positions_Å": "Si21 2.74 5.41 21.99; S27 4.02 4.14 20.46; Si35 2.72 2.77 19.11; Si38 5.40 5.45 19.12"}, {"state": "S in the fourth atomic layer (under a dimer row)", "formula": "Si₁₁₁H₁₆S", "forms_relaxed_by_dft": 3, "bonded_neighbours_Å": {"S30": "Si40 2.21, Si38 2.21"}, "loewdin_charges_e": {"S30": -0.26, "mean of all atoms": 0.04}, "gap_eV": {"r²SCAN+rVV10": 0.53, "HSE06-D3(BJ)": 0.79}, "band_edges_from_the_vacuum_eV": {"r²SCAN+rVV10": {"highest_filled": -5.01, "lowest_empty": -4.49}, "HSE06-D3(BJ)": {"highest_filled": -5.11, "lowest_empty": -4.33}}, "dipole_e_Å": -0.31, "positions_Å": "S30 6.80 6.80 20.35; Si38 5.48 5.48 19.17; Si40 8.11 8.11 19.17"}, {"state": "S in the sixth atomic layer", "formula": "Si₁₁₁H₁₆S", "forms_relaxed_by_dft": 3, "bonded_neighbours_Å": {"S44": "Si52 2.30, Si38 2.34, Si36 2.35"}, "loewdin_charges_e": {"S44": -0.08, "mean of all atoms": 0.04}, "moments_muB": {"cell": 1.0, "Si54": 0.36}, "gap_eV": {"r²SCAN+rVV10": 0.0, "HSE06-D3(BJ)": 0.0}, "dipole_e_Å": -0.46, "positions_Å": "Si36 8.06 2.58 19.26; Si38 5.33 5.35 19.25; S44 6.63 3.91 17.94; Si52 5.37 2.65 16.49"}, {"state": "S in the ninth atomic layer", "formula": "Si₁₁₁H₁₆S", "forms_relaxed_by_dft": 3, "bonded_neighbours_Å": {"S70": "Si59 2.40, Si77 2.44, Si76 2.44, Si62 2.50"}, "loewdin_charges_e": {"S70": -0.08, "mean of all atoms": 0.04}, "moments_muB": {"cell": 1.0}, "gap_eV": {"r²SCAN+rVV10": 0.0, "HSE06-D3(BJ)": 0.0}, "dipole_e_Å": -0.57, "positions_Å": "Si59 4.05 4.05 15.11; Si62 6.88 6.88 15.21; S70 5.45 5.45 13.74; Si76 6.86 4.01 12.36; Si77 4.01 6.86 12.36"}]}, "notes_on_the_results": {"doubts": ["As DFT relaxed the state “S in the fourth atomic layer (under a dimer row)”, Si4–Si22 and Si7–Si24 formed, and Si22–S30 and Si24–S30 parted.", "The slab is bonded otherwise in the state “S in the fourth atomic layer (between the dimer rows)” than in “S in the ninth atomic layer” (Si20–S27 parted), so the energy between them includes that rebuilding.", "The slab is bonded otherwise in the state “S in the fourth atomic layer (under a dimer row)” than in “S in the ninth atomic layer” (Si2–Si24 and Si5–Si22 formed, and Si22–S30 and Si24–S30 parted), so the energy between them includes that rebuilding.", "In the state “S in the sixth atomic layer”, S44–Si54 has opened to 2.86 Å, so the dopant doesn't have all of that site's bonds."]}, "run_times": ["r²SCAN+rVV10 relaxation in our DFT code, with the learned potential PET-MAD choosing the steps, 37 runs (128 atoms): 60 to 927 s each on 16 vCPUs (AMD EPYC, Intel Xeon).", "r²SCAN+rVV10 single point in our DFT code, with a search for lower electronic states, 40 runs (128 atoms): 175 to 2,235 s each on 16 vCPUs (AMD EPYC, AMD EPYC 9755, Intel Xeon).", "rev-vdW-DF2 single point in our DFT code, with a search for lower electronic states, 8 runs (128 atoms): 119 to 494 s each on 16 vCPUs (AMD EPYC, AMD EPYC 9755, Intel Xeon).", "RPBE single point in our DFT code, with a search for lower electronic states, 8 runs (128 atoms): 74 to 399 s each on 16 vCPUs (AMD EPYC, Intel Xeon).", "HSE06-D3(BJ) single point in our DFT code, with a search for lower electronic states, 5 runs (128 atoms): 20 to 25 s each on one H100.", "r²SCAN+rVV10 single point in our DFT code, with a search for lower electronic states, 5 runs (128 atoms): 324 to 867 s each on 32 vCPUs (AMD EPYC, Intel Xeon).", "HSE06-D3(BJ) single point in our DFT code, with a search for lower electronic states, 3 runs (128 atoms): 963 to 1,083 s each on 16 vCPUs (Intel Xeon)."]}